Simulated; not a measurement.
{"formula": "K4Ru2OCl10", "space_group": "I4/mmm", "property": "surface energy and band edges", "of": {"face": "(1 0 1)", "termination": "half a plane of K, with 2 Cl at 0.96 Å beneath it as cut"}, "method": {"name": "r²SCAN+rVV10 on a slab, with HSE06 for the band edges that are marked so", "program": "dft", "known_error": "In our tests on ten faces, ionisation energies were on average 0.4 eV off in HSE06 and 0.8 in r²SCAN, and up to 1.1 and 1.7 too low (MgO), and seven faces' affinities 0.3 and 0.4 eV off on average, and up to 0.9 and 1.2; the surface energy is untested."}, "notes": ["The band edges are the crystal's own, and leave out the face's states in the gap.", "The cut leaves half of one plane on each side, and a face that ends in a whole plane can have very different values.", "The cut breaks 15.5 K–Cl (3.15 to 3.53 Å) and 1.6 K–O (3.53 Å) bonds per nm², for the two new faces together.", "The slab is bare and stoichiometric. A learned potential (PET-OMat) chose its cut and starting positions, from which r²SCAN+rVV10 relaxed it, with its middle held. A reconstruction may have been missed."], "caution": "Some of these results are doubtful; see the notes after them.", "structure": {"cell": {"a": 7.055, "c": 16.827}, "sites": [["K", "4c", 0, 0.5, 0], ["K", "4d", 0, 0.5, 0.25], ["Ru", "4e", 0, 0, 0.1059], ["O", "2a", 0, 0, 0], ["Cl", "4e", 0, 0, 0.2436], ["Cl", "16m", 0.2381, 0.2381, 0.114]], "relaxed_in": "r²SCAN+rVV10", "starting_structure": "a calculated one from the Materials Project", "slab": {"atoms": 102, "thickness_A": 19.5, "surface_cell": {"a": 9.78, "b": 13.97, "gamma": 109.6}}}, "values": {"surface_energy_J_per_m2": 0.25, "ionisation_energy_eV": 5.63, "electron_affinity_eV": 4.89, "ionisation_energy_hse06_eV": 6.41, "electron_affinity_hse06_eV": 4.85, "gap_at_face_eV": 0.5, "filled_surface_states_above_valence_top_eV": 0.1, "empty_surface_states_below_conduction_bottom_eV": 0.15, "tensile_surface_stress_averaged_over_directions_N_per_m": 0.0, "outer_atoms_move_out_from_slab_middle_A": {"K": -0.13}}, "ground_state": {"method": "r²SCAN+rVV10", "program": "dft", "energy_above_hull_meV_per_atom": 0, "magnetic_order": "none"}, "notes_on_the_results": {"notes": ["The band edges in HSE06 rest on its gap for the crystal, of 1.57 eV. In our tests on eight semiconductors of Ru or Ir, HSE06's gaps were 0.3 eV wider than measured on average, and r²SCAN's were the nearer in six.", "Another cut of this face, which the learned potential puts about as low or lower, wasn't calculated to the end or failed a check.", "The remaining notes are on the crystal's structure and ground state.", "At its size, the gap in r²SCAN+rVV10 is typically 20 to 40% too narrow, by our tests, and can be under half the real one."]}, "run_times": {"this_property": ["The learned potential PET-OMat, first guess at the structure, which DFT may not use (17 atoms): 12 s on 4 vCPUs (AMD EPYC).", "The learned potential PET-OMat, screening and relaxations of candidate slabs, 3 runs (at most 128 atoms): from 85 s (1 face) to 10 min (12 faces) on 16 vCPUs, summing to 16 min.", "r²SCAN+rVV10 single point, 19 runs: from 18 s (34 atoms, 9 k-points, cell with vacuum) to 13 min (170 atoms, 16 k-points, cell with vacuum) on 16 vCPUs (AMD EPYC), summing to 42 min.", "r²SCAN+rVV10 single point, 3 runs (17 atoms): from 14 s (4×4×4 k-mesh) to 36 s (128 k-points) on 4 vCPUs (AMD EPYC), summing to 82 s.", "r²SCAN+rVV10 relaxation in a fixed cell, 7 runs (cell with vacuum): from 29 s (34 atoms, 16 k-points, 7 steps) to 12 min (170 atoms, 12 k-points, 6 steps) on 16 vCPUs (AMD EPYC), summing to 22 min.", "r²SCAN+rVV10 single point with band energies, 3 runs (cell with vacuum): from 47 s (51 atoms, 16 k-points, bands at 16 k-points) to 12 min (170 atoms, 16 k-points, bands at 10 k-points) on 16 vCPUs (AMD EPYC), summing to 16 min.", "r²SCAN+rVV10 single point with band energies, 2 runs (17 atoms, bands at 1 k-point): 9 s (32 k-points) and 15 s (75 k-points) on 4 vCPUs (AMD EPYC).", "HSE06 single point with band energies (17 atoms, 32 k-points, bands at 1 k-point): 26 s on 16 vCPUs (AMD EPYC).", "HSE06 single point, 3 runs (cell with vacuum): from 76 s (34 atoms, 9 k-points) to 11 min (102 atoms, 3 k-points) on 16 vCPUs (AMD EPYC), summing to 16 min.", "Together these used 30 vCPU-hours.", "These runs were for 6 cuts of its faces together."]}}